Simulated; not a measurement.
{"pair": "Be–O", "atomic_numbers": [4, 8], "series": ["Short-range repulsion between Be and another atom", "Short-range repulsion between O and another atom"], "about": "The energy of two neutral atoms as they're pushed together, over that of the separate atoms in the same method. It sets how an ion scatters and slows in plasma etching, sputtering and implantation. Each value is that of the lowest electronic state found with the nuclei at rest. A real collision can be too fast to stay in that state, and can eject electrons, and in a solid the neighbours change the last few eV.", "method": "All-electron calculations in PySCF, spin-unrestricted, with scalar relativity (spin-free X2C), Gaussian nuclei, density fitting and no spin–orbit coupling. The basis is Dyall's uncontracted all-electron triple-zeta one, to which we added even-tempered diffuse functions, and d and f functions in its gaps. It has no counterpoise correction. Of the functionals, r²SCAN is the main one, and only ωB97M-V has a term for dispersion.", "search": "At each distance r²SCAN searched the spins and the numbers of filled σ, π, δ and φ orbitals, in the like double-zeta basis, with real orbitals and the symmetry C2v. It moved one electron at a time, tried the neighbouring distances' configurations and orbitals, and tried opposite spins on the two atoms. The other methods ranked up to twelve of its configurations within 2 eV of its lowest, in that basis. Its own lowest few and each of theirs were then run in the triple-zeta basis, where each method gives its lowest. They all start from r²SCAN's orbitals, so they can miss a state that it puts higher or lacks, as where Hartree–Fock would part the two spins further, or slide into another of the same symmetry. No solution's stability was tested, so one may be a saddle point, and too high. For each free atom, up to eight within 2 eV were run in every method. A d-block atom was also run from every high-spin filling of its s and d orbitals, and of their hybrids. Under about 100 eV, Hartree–Fock then made a like search of its own for the pair, and gives the lower of its two results. MP2 and CCSD(T) weren't run on that search's states.", "correlated_methods": "CCSD(T) is unrestricted MP2 in the triple-zeta basis, plus the difference between CCSD(T) and MP2 in the double-zeta one, without its highest empty orbitals. For the pair it's the lowest over the configurations that are lowest in r²SCAN, ωB97M-V or MP2. A run with an amplitude over 0.6 has broken down, and isn't counted, for the pair or for an atom. CCSD(T) also needs the same Hartree–Fock determinant in both bases. So under 100 eV it isn't given where a jump in the difference between their MP2 correlation energies suggests otherwise, as at about 0.2% of points. MP2 and CCSD(T) correlate all 12 electrons.", "formulas": "ZBL, Kr–C and Molière aren't calculations of this pair. They're the general screened Coulomb formulas that simulators of sputtering and implantation use, with the last two on Firsov's screening length, as in SDTrimSP's manual (Mutzke et al., report IPP 2019-02).", "numerical_checks": "A sample of 89 pairs was searched again, about twice as widely. Atoms with open d shells are the hardest to search, and there is one such atom in 39 of those pairs, and two in 14. Of the sample's 1845 distances, the second search was over 0.05 eV lower at 5 (at worst by 0.08 eV, for Mg–La at 2.2 Å, or 4% of its energy of 2.11 eV), and the first at 4 (at worst by 0.12 eV, for Br–Zr at 2 Å, or 7.1% of its energy of -1.67 eV). At 24 test geometries of 12 pairs, a much finer grid, exact integrals on the same density, and dropping fewer nearly dependent functions each moved r²SCAN's repulsion by at most 0.004 eV, and at most 0.7%.", "lab_check": "This sort of pair hasn't been checked against measurements, which we have only for pairs of noble gases. Pairs of noble gases missed our check against 26 curves of 14 pairs, which were fitted to the scattering of fast beams between 1954 and 1974, and mostly come from one review (Leonas, Sov. Phys. Usp. 15, 266 (1973)). At the middles of those curves, from 0.4 to 78 eV, r²SCAN's closest approach is off by a mean 5.4% (the mark was 5%, the signed mean is +3.7% and the worst 13%), CCSD(T)'s by 5.4% and the ZBL formula's by 9.7%. In its changes between pairs, of a mean 0.61 Å, r²SCAN is off by 21% (the mark was a third), with the right sign in 219 of the 222 over 0.1 Å.", "doubts": ["Some of these results are doubtful; see the notes after them."], "free_atoms_in_r²SCAN": {"Be": {"spin": 0, "highest_filled_level_eV": -5.75}, "O": {"spin": 2, "highest_filled_level_eV": -7.9}}, "energies_eV": [{"distance_Å": 0.05, "r²SCAN": 6743.2, "LDA": 6743.7, "PBE0": 6743.8, "ωB97M-V": 6743.7, "Hartree–Fock": 6746.4, "MP2": 6743.6, "CCSD(T)": 6744.3, "ZBL": 6597.0, "Kr–C": 6934.2, "Molière": 6607.2}, {"distance_Å": 0.07, "r²SCAN": 4335.7, "LDA": 4334.7, "PBE0": 4336.5, "ωB97M-V": 4336.8, "Hartree–Fock": 4339.4, "MP2": 4336.9, "CCSD(T)": 4337.3, "ZBL": 4200.4, "Kr–C": 4466.1, "Molière": 4247.2}, {"distance_Å": 0.1, "r²SCAN": 2626.1, "LDA": 2624.1, "PBE0": 2627.2, "ωB97M-V": 2628.1, "Hartree–Fock": 2630.4, "MP2": 2628.0, "CCSD(T)": 2628.5, "ZBL": 2509.3, "Kr–C": 2703.0, "Molière": 2574.3}, {"distance_Å": 0.125, "r²SCAN": 1869.8, "LDA": 1867.5, "PBE0": 1870.9, "ωB97M-V": 1872.0, "Hartree–Fock": 1874.1, "MP2": 1871.8, "CCSD(T)": 1872.4, "ZBL": 1776.3, "Kr–C": 1930.9, "Molière": 1842.6}, {"distance_Å": 0.15, "r²SCAN": 1385.8, "LDA": 1383.2, "PBE0": 1386.7, "ωB97M-V": 1387.6, "Hartree–Fock": 1389.5, "MP2": 1387.5, "CCSD(T)": 1388.3, "ZBL": 1318.6, "Kr–C": 1446.0, "Molière": 1382.2}, {"distance_Å": 0.2, "r²SCAN": 817.5, "LDA": 814.8, "PBE0": 818.0, "ωB97M-V": 818.6, "Hartree–Fock": 820.8, "MP2": 818.4, "CCSD(T)": 819.0, "ZBL": 796.4, "Kr–C": 890.0, "Molière": 852.7}, {"distance_Å": 0.25, "r²SCAN": 514.5, "LDA": 512.0, "PBE0": 514.9, "ωB97M-V": 515.3, "Hartree–Fock": 517.3, "MP2": 515.0, "CCSD(T)": 515.6, "ZBL": 520.4, "Kr–C": 594.4, "Molière": 571.1}, {"distance_Å": 0.3, "r²SCAN": 340.9, "LDA": 338.3, "PBE0": 341.1, "ωB97M-V": 341.5, "Hartree–Fock": 343.3, "MP2": 341.1, "CCSD(T)": 341.7, "ZBL": 358.1, "Kr–C": 418.8, "Molière": 404.6}, {"distance_Å": 0.35, "r²SCAN": 236.5, "LDA": 233.8, "PBE0": 236.5, "ωB97M-V": 236.9, "Hartree–Fock": 238.6, "MP2": 236.5, "CCSD(T)": 237.1, "ZBL": 255.8, "Kr–C": 306.5, "Molière": 298.8}, {"distance_Å": 0.4, "r²SCAN": 171.1, "LDA": 168.4, "PBE0": 171.1, "ωB97M-V": 171.4, "Hartree–Fock": 173.2, "MP2": 171.2, "CCSD(T)": 171.7, "ZBL": 188.0, "Kr–C": 230.7, "Molière": 227.9}, {"distance_Å": 0.45, "r²SCAN": 128.7, "LDA": 126.0, "PBE0": 128.6, "ωB97M-V": 128.9, "Hartree–Fock": 130.7, "MP2": 128.8, "CCSD(T)": 129.2, "ZBL": 141.4, "Kr–C": 177.5, "Molière": 178.3}, {"distance_Å": 0.5, "r²SCAN": 100.1, "LDA": 97.46, "PBE0": 99.91, "ωB97M-V": 100.2, "Hartree–Fock": 102.1, "MP2": 100.1, "CCSD(T)": 100.5, "ZBL": 108.3, "Kr–C": 138.9, "Molière": 142.3}, {"distance_Å": 0.6, "r²SCAN": 62.23, "LDA": 59.9, "PBE0": 62.35, "ωB97M-V": 62.7, "Hartree–Fock": 64.65, "MP2": 62.97, "CCSD(T)": 63.53, "ZBL": 66.66, "Kr–C": 88.68, "Molière": 94.93}, {"distance_Å": 0.7, "r²SCAN": 35.05, "LDA": 32.88, "PBE0": 35.18, "ωB97M-V": 35.49, "Hartree–Fock": 37.31, "MP2": 35.86, "CCSD(T)": 36.22, "ZBL": 43.04, "Kr–C": 59.02, "Molière": 66.19}, {"distance_Å": 0.8, "r²SCAN": 17.37, "LDA": 15.33, "PBE0": 17.44, "ωB97M-V": 17.52, "Hartree–Fock": 20.36, "MP2": 17.52, "CCSD(T)": 18.21, "ZBL": 28.84, "Kr–C": 40.57, "Molière": 47.57}, {"distance_Å": 0.9, "r²SCAN": 6.559, "LDA": 4.824, "PBE0": 6.636, "ωB97M-V": 6.641, "Hartree–Fock": 9.361, "MP2": 6.465, "CCSD(T)": 7.211, "ZBL": 19.89, "Kr–C": 28.63, "Molière": 34.93}, {"distance_Å": 1.0, "r²SCAN": 0.392, "LDA": -1.132, "PBE0": 0.527, "ωB97M-V": 0.5, "Hartree–Fock": 3.162, "MP2": 0.217, "CCSD(T)": 0.978, "ZBL": 14.04, "Kr–C": 20.65, "Molière": 26.06}, {"distance_Å": 1.1, "r²SCAN": -2.881, "LDA": -4.302, "PBE0": -2.685, "ωB97M-V": -2.729, "Hartree–Fock": -0.016, "MP2": -3.102, "CCSD(T)": -2.325, "ZBL": 10.1, "Kr–C": 15.17, "Molière": 19.68}, {"distance_Å": 1.2, "r²SCAN": -4.41, "LDA": -5.782, "PBE0": -4.156, "ωB97M-V": -4.21, "Hartree–Fock": -1.388, "MP2": -4.678, "CCSD(T)": -3.878, "ZBL": 7.379, "Kr–C": 11.31, "Molière": 15.0}], "closest_approach": {"about": "The turning point of a head-on collision with that energy in the centre-of-mass frame, by interpolating each method's energies.", "values": [{"energy_eV": 1, "distance_Å": {"r²SCAN": 0.987, "LDA": 0.957, "PBE0": 0.989, "ωB97M-V": 0.989, "Hartree–Fock": 1.059, "MP2": 0.983, "CCSD(T)": 0.999, "ZBL": 1.943, "Kr–C": 2.191, "Molière": 2.319}, "formulas'_errors_in_%_of_r²SCAN's_distance": {"ZBL": 96.9, "Kr–C": 122.0, "Molière": 135.0}, "of_the_methods_but_Hartree–Fock": {"spread_in_%_of_r²SCAN's_distance": 4.3, "against_ZBL": "all stop the atoms closer together"}}, {"energy_eV": 3, "distance_Å": {"r²SCAN": 0.95, "LDA": 0.925, "PBE0": 0.952, "ωB97M-V": 0.952, "Hartree–Fock": 1.004, "MP2": 0.948, "CCSD(T)": 0.96, "ZBL": 1.512, "Kr–C": 1.71, "Molière": 1.844}, "formulas'_errors_in_%_of_r²SCAN's_distance": {"ZBL": 59.1, "Kr–C": 80.0, "Molière": 94.1}, "of_the_methods_but_Hartree–Fock": {"spread_in_%_of_r²SCAN's_distance": 3.7, "against_ZBL": "all stop the atoms closer together"}}, {"energy_eV": 10, "distance_Å": {"r²SCAN": 0.862, "LDA": 0.844, "PBE0": 0.863, "ωB97M-V": 0.863, "Hartree–Fock": 0.892, "MP2": 0.862, "CCSD(T)": 0.869, "ZBL": 1.103, "Kr–C": 1.244, "Molière": 1.355}, "formulas'_errors_in_%_of_r²SCAN's_distance": {"ZBL": 28.0, "Kr–C": 44.3, "Molière": 57.2}, "of_the_methods_but_Hartree–Fock": {"spread_in_%_of_r²SCAN's_distance": 2.9, "against_ZBL": "all stop the atoms closer together"}}, {"energy_eV": 30, "distance_Å": {"r²SCAN": 0.724, "LDA": 0.714, "PBE0": 0.725, "ωB97M-V": 0.726, "Hartree–Fock": 0.738, "MP2": 0.728, "CCSD(T)": 0.73, "ZBL": 0.79, "Kr–C": 0.886, "Molière": 0.951}, "formulas'_errors_in_%_of_r²SCAN's_distance": {"ZBL": 9.0, "Kr–C": 22.4, "Molière": 31.3}, "of_the_methods_but_Hartree–Fock": {"spread_in_%_of_r²SCAN's_distance": 2.2, "against_ZBL": "all stop the atoms closer together"}}, {"energy_eV": 100, "distance_Å": {"r²SCAN": 0.5, "LDA": 0.4949, "PBE0": 0.4998, "ωB97M-V": 0.5, "Hartree–Fock": 0.504, "MP2": 0.5, "CCSD(T)": 0.501, "ZBL": 0.516, "Kr–C": 0.572, "Molière": 0.586}, "formulas'_errors_in_%_of_r²SCAN's_distance": {"ZBL": 3.1, "Kr–C": 14.4, "Molière": 17.2}, "of_the_methods_but_Hartree–Fock": {"spread_in_%_of_r²SCAN's_distance": 1.2, "against_ZBL": "all stop the atoms closer together"}}, {"energy_eV": 300, "distance_Å": {"r²SCAN": 0.3168, "LDA": 0.3157, "PBE0": 0.3169, "ωB97M-V": 0.317, "Hartree–Fock": 0.3178, "MP2": 0.3169, "CCSD(T)": 0.3171, "ZBL": 0.3257, "Kr–C": 0.3536, "Molière": 0.3493}, "formulas'_errors_in_%_of_r²SCAN's_distance": {"ZBL": 2.8, "Kr–C": 11.6, "Molière": 10.3}, "of_the_methods_but_Hartree–Fock": {"spread_in_%_of_r²SCAN's_distance": 0.5, "against_ZBL": "all stop the atoms closer together"}}, {"energy_eV": 1000, "distance_Å": {"r²SCAN": 0.1799, "LDA": 0.1797, "PBE0": 0.18, "ωB97M-V": 0.1801, "Hartree–Fock": 0.1803, "MP2": 0.1801, "CCSD(T)": 0.1801, "ZBL": 0.1762, "Kr–C": 0.187, "Molière": 0.1823}, "formulas'_errors_in_%_of_r²SCAN's_distance": {"ZBL": -2.1, "Kr–C": 3.9, "Molière": 1.3}, "of_the_methods_but_Hartree–Fock": {"spread_in_%_of_r²SCAN's_distance": 0.2, "against_ZBL": "all stop the atoms farther apart"}}, {"energy_eV": 3000, "distance_Å": {"r²SCAN": 0.0912, "LDA": 0.0912, "PBE0": 0.0912, "ωB97M-V": 0.0913, "Hartree–Fock": 0.0913, "MP2": 0.0913, "CCSD(T)": 0.0913, "ZBL": 0.0887, "Kr–C": 0.0931, "Molière": 0.0899}, "formulas'_errors_in_%_of_r²SCAN's_distance": {"ZBL": -2.8, "Kr–C": 2.0, "Molière": -1.4}, "of_the_methods_but_Hartree–Fock": {"spread_in_%_of_r²SCAN's_distance": 0.1, "against_ZBL": "all stop the atoms farther apart"}}]}, "momentum_transfer_cross_section": {"about": "The classical scattering integral of 1 − cos θ over the impact area, at that energy in the centre-of-mass frame, by our own quadrature. A calculated curve counts only where it's positive, so the pair's attraction is left out. The nuclear stopping is the energy that the moving atom loses to one at rest, integrated over the impact area, and so is that area times half its loss in a head-on collision. It's for the elements' mean masses, and leaves out electronic stopping.", "values": [{"energy_eV": 100, "area_Å²": {"r²SCAN": 1.08, "LDA": 1.05, "PBE0": 1.08, "ωB97M-V": 1.08, "Hartree–Fock": 1.1, "MP2": 1.09, "CCSD(T)": 1.09, "ZBL": 1.13, "Kr–C": 1.4, "Molière": 1.54}, "formulas'_errors_in_%_of_r²SCAN's_area": {"ZBL": 4.3, "Kr–C": 30.0, "Molière": 43.2}, "nuclear_stopping": {"Be on O": {"energy_in_the_laboratory_eV": 156, "eV_Å²": {"r²SCAN": 77.7, "ZBL": 81.1}}, "O on Be": {"energy_in_the_laboratory_eV": 278, "eV_Å²": {"r²SCAN": 138.0, "ZBL": 144.0}}}}, {"energy_eV": 300, "area_Å²": {"r²SCAN": 0.46, "LDA": 0.454, "PBE0": 0.459, "ωB97M-V": 0.46, "Hartree–Fock": 0.463, "MP2": 0.46, "CCSD(T)": 0.461, "ZBL": 0.482, "Kr–C": 0.582, "Molière": 0.59}, "formulas'_errors_in_%_of_r²SCAN's_area": {"ZBL": 4.8, "Kr–C": 26.6, "Molière": 28.4}, "nuclear_stopping": {"Be on O": {"energy_in_the_laboratory_eV": 469, "eV_Å²": {"r²SCAN": 99.4, "ZBL": 104.0}}, "O on Be": {"energy_in_the_laboratory_eV": 833, "eV_Å²": {"r²SCAN": 176.0, "ZBL": 185.0}}}}, {"energy_eV": 1000, "area_Å²": {"r²SCAN": 0.159, "LDA": 0.159, "PBE0": 0.159, "ωB97M-V": 0.16, "Hartree–Fock": 0.16, "MP2": 0.159, "CCSD(T)": 0.16, "ZBL": 0.159, "Kr–C": 0.183, "Molière": 0.177}, "formulas'_errors_in_%_of_r²SCAN's_area": {"ZBL": -0.2, "Kr–C": 15.1, "Molière": 11.1}, "nuclear_stopping": {"Be on O": {"energy_in_the_laboratory_eV": 1563, "eV_Å²": {"r²SCAN": 115.0, "ZBL": 115.0}}, "O on Be": {"energy_in_the_laboratory_eV": 2775, "eV_Å²": {"r²SCAN": 204.0, "ZBL": 203.0}}}}, {"energy_eV": 3000, "area_Å²": {"r²SCAN": 0.0494, "LDA": 0.0493, "PBE0": 0.0494, "ωB97M-V": 0.0495, "Hartree–Fock": 0.0495, "MP2": 0.0495, "CCSD(T)": 0.0495, "ZBL": 0.047, "Kr–C": 0.0527, "Molière": 0.0498}, "formulas'_errors_in_%_of_r²SCAN's_area": {"ZBL": -4.9, "Kr–C": 6.6, "Molière": 0.9}, "nuclear_stopping": {"Be on O": {"energy_in_the_laboratory_eV": 4690, "eV_Å²": {"r²SCAN": 107.0, "ZBL": 102.0}}, "O on Be": {"energy_in_the_laboratory_eV": 8326, "eV_Å²": {"r²SCAN": 190.0, "ZBL": 180.0}}}}]}, "electronic_states": {"about": "In r²SCAN. The screening is the energy as a share of the bare nuclei's repulsion. The spin is the excess of electrons with one spin over those with the other, or 2S. Where S² is well over S(S + 1), the determinant mixes several spin states, and its spin needn't be the true ground state's. Other methods' spins are given where their lowest configuration's differs. A dipole is positive if the second atom's end is. The next configuration's energy is over the lowest's, and is given only where one that was run lies within 1 eV. It has to differ in its numbers of σ, π, δ or φ electrons, or of doubly filled orbitals.", "values": [{"distance_Å": 0.05, "screening": 0.732, "electrons": "8 σ, 4 π", "spin": 0, "S²": 0.0, "highest_filled_level_eV": -4.54, "dipole_D": 0.26, "starts_tried": 7}, {"distance_Å": 0.07, "screening": 0.659, "electrons": "8 σ, 4 π", "spin": 0, "S²": 0.29, "highest_filled_level_eV": -4.41, "dipole_D": 0.45, "next_configuration_eV": 0.97, "starts_tried": 8}, {"distance_Å": 0.1, "screening": 0.57, "electrons": "8 σ, 4 π", "spin": 0, "S²": 0.61, "highest_filled_level_eV": -4.13, "dipole_D": 0.53, "next_configuration_eV": 0.4, "starts_tried": 8}, {"distance_Å": 0.125, "screening": 0.507, "electrons": "8 σ, 4 π", "spin": 0, "S²": 0.78, "highest_filled_level_eV": -3.82, "dipole_D": 0.4, "starts_tried": 9}, {"distance_Å": 0.15, "screening": 0.451, "electrons": "8 σ, 4 π", "spin": 0, "S²": 0.75, "highest_filled_level_eV": -3.57, "dipole_D": 1.26, "spin_in_other_methods": {"Hartree–Fock": 2, "MP2": 2, "CCSD(T)": 2}, "next_configuration_eV": 0.06, "starts_tried": 9}, {"distance_Å": 0.2, "screening": 0.355, "electrons": "8 σ, 4 π", "spin": 0, "S²": 0.0, "highest_filled_level_eV": -3.13, "dipole_D": 5.68, "starts_tried": 8}, {"distance_Å": 0.25, "screening": 0.279, "electrons": "8 σ, 4 π", "spin": 0, "S²": 0.0, "highest_filled_level_eV": -3.43, "dipole_D": 5.24, "starts_tried": 6}, {"distance_Å": 0.3, "screening": 0.222, "electrons": "8 σ, 4 π", "spin": 0, "S²": 0.0, "highest_filled_level_eV": -3.7, "dipole_D": 5.0, "starts_tried": 6}, {"distance_Å": 0.35, "screening": 0.18, "electrons": "8 σ, 4 π", "spin": 0, "S²": 0.0, "highest_filled_level_eV": -3.93, "dipole_D": 4.84, "starts_tried": 5}, {"distance_Å": 0.4, "screening": 0.149, "electrons": "8 σ, 4 π", "spin": 0, "S²": 0.0, "highest_filled_level_eV": -4.1, "dipole_D": 4.78, "starts_tried": 5}, {"distance_Å": 0.45, "screening": 0.126, "electrons": "8 σ, 4 π", "spin": 0, "S²": 0.0, "highest_filled_level_eV": -4.21, "dipole_D": 4.79, "starts_tried": 5}, {"distance_Å": 0.5, "screening": 0.109, "electrons": "8 σ, 4 π", "spin": 0, "S²": 0.0, "highest_filled_level_eV": -4.23, "dipole_D": 4.91, "starts_tried": 5}, {"distance_Å": 0.6, "screening": 0.081, "electrons": "8 σ, 4 π", "spin": 0, "S²": 0.71, "highest_filled_level_eV": -4.32, "dipole_D": 2.14, "spin_in_other_methods": {"Hartree–Fock": 2, "MP2": 2}, "next_configuration_eV": 0.1, "starts_tried": 8}, {"distance_Å": 0.7, "screening": 0.0533, "electrons": "8 σ, 4 π", "spin": 0, "S²": 0.56, "highest_filled_level_eV": -4.74, "dipole_D": -0.08, "spin_in_other_methods": {"Hartree–Fock": 2}, "next_configuration_eV": 0.41, "starts_tried": 6}, {"distance_Å": 0.8, "screening": 0.0302, "electrons": "8 σ, 4 π", "spin": 0, "S²": 0.11, "highest_filled_level_eV": -5.13, "dipole_D": -3.3, "spin_in_other_methods": {"Hartree–Fock": 2}, "starts_tried": 6}, {"distance_Å": 0.9, "screening": 0.0128, "electrons": "8 σ, 4 π", "spin": 0, "S²": 0.0, "highest_filled_level_eV": -5.43, "dipole_D": -5.16, "starts_tried": 6}, {"distance_Å": 1.0, "screening": 0.00085, "electrons": "8 σ, 4 π", "spin": 0, "S²": 0.0, "highest_filled_level_eV": -5.96, "dipole_D": -5.69, "starts_tried": 8}, {"distance_Å": 1.1, "screening": -0.00688, "electrons": "8 σ, 4 π", "spin": 0, "S²": 0.0, "highest_filled_level_eV": -6.41, "dipole_D": -5.96, "starts_tried": 8}, {"distance_Å": 1.2, "screening": -0.0115, "electrons": "8 σ, 4 π", "spin": 0, "S²": 0.0, "highest_filled_level_eV": -6.58, "dipole_D": -6.15, "starts_tried": 8}]}, "convergence_with_the_basis": [{"distance_Å": 0.1, "r²SCAN_eV": {"double_zeta": 2628.0, "triple_zeta": 2626.1, "quadruple_zeta": 2625.7}, "triple_over_quadruple_in_%": 0.0}, {"distance_Å": 0.3, "r²SCAN_eV": {"double_zeta": 342.7, "triple_zeta": 340.9, "quadruple_zeta": 340.9}, "triple_over_quadruple_in_%": 0.0}, {"distance_Å": 0.7, "r²SCAN_eV": {"double_zeta": 35.48, "triple_zeta": 35.05, "quadruple_zeta": 35.02}, "triple_over_quadruple_in_%": 0.1}, {"distance_Å": 0.9, "r²SCAN_eV": {"double_zeta": 6.722, "triple_zeta": 6.559, "quadruple_zeta": 6.55}, "triple_over_quadruple_in_%": 0.1}], "against_VASP": {"about": "How close VASP's PAW files can come. These are other runs than those above: r²SCAN without spin and with Fermi smearing of 0.3 eV, for the pair and its atoms, so that both codes treat spin and occupations alike. The values are free energies. VASP had its PBE-made files, a cubic box of 11 Å and the stated cutoff. Its error is against PySCF with all electrons, and includes those of its frozen cores, its overlapping spheres, its cutoff and its box, and that of PySCF's basis. The box's reached 3.5% in tests with Cs, at 3 eV. VASP's error is given as a percentage only where the all-electron repulsion is over 3 eV. A null is a run that didn't converge or finish, as VASP's may not where its spheres overlap far.", "values": [{"distance_Å": 0.35, "all_electrons_eV": 234.7, "VASP_eV": {"Be and O at 400 eV": 230.3, "Be_sv and O at 400 eV": 344.0, "Be_sv_GW and O_h_GW at 900 eV": 285.4}, "error_in_%": {"Be and O at 400 eV": -1.9, "Be_sv and O at 400 eV": 46.6, "Be_sv_GW and O_h_GW at 900 eV": 21.6}}, {"distance_Å": 0.4, "all_electrons_eV": 169.4, "VASP_eV": {"Be and O at 400 eV": 177.9, "Be_sv and O at 400 eV": 247.4, "Be_sv_GW and O_h_GW at 900 eV": 205.2}, "error_in_%": {"Be and O at 400 eV": 5.0, "Be_sv and O at 400 eV": 46.1, "Be_sv_GW and O_h_GW at 900 eV": 21.2}}, {"distance_Å": 0.45, "all_electrons_eV": 127.0, "VASP_eV": {"Be and O at 400 eV": 139.0, "Be_sv and O at 400 eV": 180.3, "Be_sv_GW and O_h_GW at 900 eV": 150.4}, "error_in_%": {"Be and O at 400 eV": 9.5, "Be_sv and O at 400 eV": 42.0, "Be_sv_GW and O_h_GW at 900 eV": 18.4}}, {"distance_Å": 0.5, "all_electrons_eV": 98.32, "VASP_eV": {"Be and O at 400 eV": 108.9, "Be_sv and O at 400 eV": 133.2, "Be_sv_GW and O_h_GW at 900 eV": 112.5}, "error_in_%": {"Be and O at 400 eV": 10.8, "Be_sv and O at 400 eV": 35.5, "Be_sv_GW and O_h_GW at 900 eV": 14.4}}, {"distance_Å": 0.6, "all_electrons_eV": 60.77, "VASP_eV": {"Be and O at 400 eV": 64.6, "Be_sv and O at 400 eV": 74.97, "Be_sv_GW and O_h_GW at 900 eV": 64.74}, "error_in_%": {"Be and O at 400 eV": 6.3, "Be_sv and O at 400 eV": 23.4, "Be_sv_GW and O_h_GW at 900 eV": 6.5}}, {"distance_Å": 0.7, "all_electrons_eV": 33.5, "VASP_eV": {"Be and O at 400 eV": 34.45, "Be_sv and O at 400 eV": 39.93, "Be_sv_GW and O_h_GW at 900 eV": 34.45}, "error_in_%": {"Be and O at 400 eV": 2.8, "Be_sv and O at 400 eV": 19.2, "Be_sv_GW and O_h_GW at 900 eV": 2.8}}, {"distance_Å": 0.8, "all_electrons_eV": 15.6, "VASP_eV": {"Be and O at 400 eV": 15.37, "Be_sv and O at 400 eV": 18.18, "Be_sv_GW and O_h_GW at 900 eV": 15.9}, "error_in_%": {"Be and O at 400 eV": -1.5, "Be_sv and O at 400 eV": 16.5, "Be_sv_GW and O_h_GW at 900 eV": 1.9}}, {"distance_Å": 0.9, "all_electrons_eV": 4.787, "VASP_eV": {"Be and O at 400 eV": 4.361, "Be_sv and O at 400 eV": 5.732, "Be_sv_GW and O_h_GW at 900 eV": 4.995}, "error_in_%": {"Be and O at 400 eV": -8.9, "Be_sv and O at 400 eV": 19.7, "Be_sv_GW and O_h_GW at 900 eV": 4.4}}, {"distance_Å": 1.0, "all_electrons_eV": -1.369, "VASP_eV": {"Be and O at 400 eV": -1.625, "Be_sv and O at 400 eV": -0.949, "Be_sv_GW and O_h_GW at 900 eV": -1.196}}, {"distance_Å": 1.1, "all_electrons_eV": -4.638, "VASP_eV": {"Be and O at 400 eV": -4.729, "Be_sv and O at 400 eV": -4.369, "Be_sv_GW and O_h_GW at 900 eV": -4.505}}, {"distance_Å": 1.2, "all_electrons_eV": -6.177, "VASP_eV": {"Be and O at 400 eV": -6.192, "Be_sv and O at 400 eV": -6.0, "Be_sv_GW and O_h_GW at 900 eV": -6.076}}, {"distance_Å": 1.3, "all_electrons_eV": -6.706, "VASP_eV": {"Be and O at 400 eV": -6.695, "Be_sv and O at 400 eV": -6.599, "Be_sv_GW and O_h_GW at 900 eV": -6.633}}, {"distance_Å": 1.4, "all_electrons_eV": -6.669, "VASP_eV": {"Be and O at 400 eV": -6.655, "Be_sv and O at 400 eV": -6.61, "Be_sv_GW and O_h_GW at 900 eV": -6.617}}, {"distance_Å": 1.5, "all_electrons_eV": -6.338, "VASP_eV": {"Be and O at 400 eV": -6.327, "Be_sv and O at 400 eV": -6.315, "Be_sv_GW and O_h_GW at 900 eV": -6.301}}]}, "notes_on_the_results": {"doubts": ["At 0.07, 0.1, 0.125 Å a coupled-cluster amplitude is over 0.25, so one determinant describes the pair poorly, and MP2 and CCSD(T) are less sure there."]}, "run_times": ["a free atom's levels in PySCF, in r²SCAN and then Hartree–Fock, to choose its frozen core, 2 runs (1 atoms): 2 s each on 16 vCPUs (AMD EPYC).", "all-electron runs of a free atom in PySCF: a search of its configurations in r²SCAN, and then LDA, PBE0, ωB97M-V, Hartree–Fock, MP2 and CCSD(T), 2 runs (1 atoms): 5 to 8 s each on 16 vCPUs (AMD EPYC).", "all-electron runs of the pair at each distance in PySCF: a search of its configurations in r²SCAN, and then LDA, PBE0, ωB97M-V, Hartree–Fock, MP2 and CCSD(T) (2 atoms): 288 s on 16 vCPUs (AMD EPYC).", "a search of the pair's configurations, in all-electron Hartree–Fock in PySCF (2 atoms): 13 s on 16 vCPUs (AMD EPYC).", "all-electron r²SCAN single points without spin in PySCF, of the pair and its atoms (2 atoms): 24 s on 16 vCPUs (AMD EPYC)."]}